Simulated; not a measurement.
{"formula": "Hf3Zr6N", "space_group": "Cmc2_1", "property": "relaxed structure and formation energy", "method": {"name": "r²SCAN", "program": "dft", "known_error": "On alloys and other crystals with few anions or none in our tests, it missed measured formation enthalpies by 0.05 eV per atom and volumes by 1.5% on average. Its competing phases and elements may have used any of our builds. Put on one zero, their energies agreed within 0.13 meV per atom in nine of ten, but about one magnetic run in fifty ended in another state."}, "notes": ["A learned potential took the relaxation's first steps, and DFT finished it. No distortion of lower symmetry was looked for, except any that an order of spins or orbitals brings, so the crystal may be unstable against one.", "The values with spin–orbit coupling rest on a further run, with no atom moved. All the others leave it out.", "The hull is built from a list of measured and predicted phases of these elements, in the same method. Most of those were relaxed by a learned potential and then loosely by DFT, which in a few left the potential's cell as it was.", "In our tests the cohesive energies of 22 transition metals missed by 0.4 eV per atom on average, and a compound carries its elements' errors in proportion.", "The states at the Fermi level are averaged over about 0.1 eV.", "A label such as Hf1 counts that element's sites, in the structure's order.", "The formation energy is relative to hcp Hf, ω-Zr (lower in r²SCAN than its usual form) and N₂ molecules.", "Our list of phases has no other structure of this formula, so none was compared."], "values": {"formation_energy_eV_per_atom": -0.412, "energy_above_hull_meV_per_atom": 24, "cohesive_energy_eV_per_atom": 6.21, "band_gap_eV": 0.0, "states_at_fermi_level_per_eV_per_atom": 0.67, "unenhanced_sommerfeld_coefficient_mJ_per_K2_per_mol_of_atoms": 1.58, "density_g_per_cm3": 8.6, "volume_Å3_per_atom": 21.17, "magnetic_order": "none", "formation_energy_with_spin_orbit_eV_per_atom": -0.414, "band_gap_with_spin_orbit_eV": 0.0, "states_at_fermi_level_with_spin_orbit_per_eV_per_atom": 0.67, "dimensions_of_bonding": 3, "is_polar": true, "nearest_neighbours_Å": {"Hf–N": 2.21, "Zr–N": 2.25, "Hf–Zr": 3.14, "Zr–Zr": 3.15}, "neighbours": {"Hf1": "10 Zr at 3.17 to 3.25 Å and 2 Hf at 3.26 Å [anticuboctahedron]", "Hf2": "1 N at 2.21 Å, 10 Zr at 3.14 to 3.29 Å and 2 Hf at 3.19 and 3.26 Å", "Zr1 and Zr3": "1 N at 2.25 to 2.26 Å, 8 Zr at 3.15 to 3.29 Å and 4 Hf at 3.14 to 3.27 Å", "Zr2": "1 N at 2.26 Å, 6 Hf (2 at 3.15, 2 at 3.19 and 2 at 3.29 Å) and 6 Zr (4 at 3.21 and 2 at 3.25 Å)", "Zr4": "6 Zr at 3.17 to 3.29 Å and 6 Hf at 3.17 to 3.29 Å [anticuboctahedron]", "N": "2 Hf at 2.21 Å and 4 Zr (1 at 2.25 and 3 at 2.26 Å) [NHf₂Zr₄ octahedron]"}, "lowest_mixture_of_other_formulas": [{"formula": "HfZr2", "space_group": "P6/mmm", "share_of_atoms": 0.675, "formation_energy_eV_per_atom": -0.03, "structure_is_from": "OQMD"}, {"formula": "Zr2N", "space_group": "P4_2/mnm", "share_of_atoms": 0.225, "formation_energy_eV_per_atom": -1.38, "structure_is_from": "the Materials Project"}, {"formula": "Hf3N", "space_group": "P6_322", "share_of_atoms": 0.1, "formation_energy_eV_per_atom": -1.051, "structure_is_from": "Alexandria"}], "energy_above_that_mixture_meV_per_atom": 24}, "structure": {"cell": {"a": 9.722, "b": 16.939, "c": 5.143}, "sites": [["Hf", "4a", 0, 0.1112, 0], ["Hf", "8b", 0.1642, 0.387, 0.4992], ["Zr", "4a", 0, 0.2237, 0.5016], ["Zr", "4a", 0, 0.4431, 0.0044], ["Zr", "8b", 0.1634, 0.2785, 0.0053], ["Zr", "8b", 0.1655, 0.0546, 0.4982], ["N", "4a", 0, 0.3343, 0.2582]], "relaxed_in": "r²SCAN", "before_relaxation": {"source": "a calculated one from the Alexandria database", "space_group": "Cmc2_1", "cell": {"a": 9.723, "b": 16.94, "c": 5.16}, "sites": [["Hf", "4a", 0, 0.111, 0], ["Hf", "8b", 0.1644, 0.3872, 0.4973], ["Zr", "4a", 0, 0.223, 0.5], ["Zr", "4a", 0, 0.4437, 0.0009], ["Zr", "8b", 0.1638, 0.2784, 0.0029], ["Zr", "8b", 0.1653, 0.0544, 0.4987], ["N", "4a", 0, 0.3346, 0.2578]]}}, "notes_on_the_results": {"notes": ["The relaxed crystal is itself among the listed phases, one from Alexandria.", "No lower state came from starting with parallel or opposed spins."]}, "run_times": {"relaxation_and_ground_state": ["The learned potential PET-MAD, first guess at the structure, which DFT may not use (20 atoms): 9 s on 4 vCPUs (Intel Xeon).", "r²SCAN single point, 9 runs: from 35 s (20 atoms, 105 k-points, spin-polarised, light settings) to 2.5 min (40 atoms, 48 k-points, spin-polarised, light settings) on 16 vCPUs, summing to 8.8 min.", "r²SCAN single point (20 atoms, 105 k-points, spin-polarised, light settings): 4 s on one H100 GPU.", "r²SCAN single point, 3 runs (20 atoms, light settings): from 59 s (96 k-points) to 65 s (105 k-points) on 4 vCPUs (AMD EPYC), summing to 3.1 min.", "r²SCAN relaxation (20 atoms, 96 k-points, 5 steps): 42 s on 16 vCPUs (Intel Xeon).", "r²SCAN single point with band energies (20 atoms, 120 k-points, bands at 116 k-points): 84 s on 16 vCPUs (AMD EPYC).", "r²SCAN single point with density of states (20 atoms, 54 k-points, 432-point k-mesh for the density of states): 41 s on 16 vCPUs (AMD EPYC).", "r²SCAN+SOC single point with density of states (20 atoms, 54 k-points, 432-point k-mesh for the density of states): 3.0 min on 16 vCPUs (AMD EPYC).", "Together these used 4.1 vCPU-hours and 4 s of an H100."]}}